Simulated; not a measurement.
{"material": "amorphous Sn₆₇Si₂₀Mg₁₃ oxide", "family": "amorphous oxide semiconductors", "design": {"base": "Sn", "second": "Si", "second_percent": 20, "third": "Mg", "third_percent": 13, "fourth": null, "fourth_percent": 0}, "nominal_atomic_percent": {"Mg": 4.53, "O": 65.16, "Si": 6.97, "Sn": 23.34}, "method": "One cell of this glass, which learned potentials quenched from the melt and DFT then relaxed. One cell's values scatter about the glass's. Springs kept the hot anions from pairing. So fast a quench leaves more disorder than a real glass has, and the composition may really crystallise or unmix. VASP then calculated the cells in r²SCAN+rVV10 at one k-point, without spin. A cell counts as relaxed if no force is over 0.15 eV/Å. A learned potential proposes how the ions follow a strain or a field, and directions in which it slides are pinned. That can leave one cell's modulus a fifth too high. The moduli are Voigt's averages, an upper bound. Neighbours are counted within 1.32 times the cation's usual distance to its three nearest anions, and their means are over the cations. The mean bond length averages each kind of bond's median. The formation energy is from the elements' crystals and molecules, whose runs had their own cutoff and k-meshes, with no correction. The electrons' responses are plain r²SCAN's. The spectrum is of independent electrons on a finer mesh, with the empty bands raised by HSE06's shift. Tauc's line is fitted where α is 30,000 to 200,000 per cm, and no gap is given where it ends well below the cells' lowest transitions. The index is at 633 nm, from ε∞ in a finite field, with that spectrum's dispersion.", "check_against_measurements": {"summary": "Against measurements on dense films and bulk glasses of oxides and oxynitrides, this method's mean error, and its root-mean-square error in a change, were: density 1% low and 5% (45 cases); Young's modulus 18% low and 21% (29 cases); index 1% high and 3% (34 cases); dielectric constant κ 3% low and 37% (76 cases); Tauc gap 13% low and 23% (31 cases, and 1 with no value). Over amorphous materials of all sorts, they were 1% high and 2% for 50 bond lengths, and 1% high and 13% for 53 coordination numbers. No formation energy or thermal conductivity was compared.", "properties": {"density": {"bar": "met", "least_change_taken_as_resolved": "12%"}, "Young's modulus": {"bar": "missed, with an error in a change of 21% (23% among films), against a bar of 11% and 64% for predicting no change", "least_change_taken_as_resolved": "26%"}, "refractive index": {"bar": "missed, with an error in a change of 4.1% among films, against a bar of 3.5% and 19% for predicting no change", "least_change_taken_as_resolved": "7%"}, "dielectric constant κ": {"bar": "missed, with an error in a change of 37% (45% among films), against a bar of 15% and 90% for predicting no change", "least_change_taken_as_resolved": "57%"}, "mean bond length": {"bar": "missed, with an error in a change of 2.7% among films, against a bar of 2% and 22% for predicting no change", "least_change_taken_as_resolved": "4%"}, "mean coordination number": {"bar": "missed, with an error in a change of 13% (15% among films), against a bar of 10% and 69% for predicting no change", "least_change_taken_as_resolved": "17%"}}}, "atoms_in_the_cell": {"Mg": 5, "O": 67, "Si": 7, "Sn": 24}, "density_g_per_cm3": 5.48, "youngs_modulus_gpa": 120.375, "mean_coordination": 5.389, "mean_bond_length_angstrom": 1.992, "formation_energy_ev_per_atom": -2.111, "bulk_modulus_gpa": 108.588, "shear_modulus_gpa": 45.762, "failures": [], "structure_from_the_learned_potential": {"cubic_cell_side_angstrom": 10.897, "positions_angstrom": {"Mg": [[1.522, 2.738, 0.8], [5.239, 7.59, 1.564], [7.92, 9.56, 8.118], [3.041, 3.578, 5.473], [1.82, 8.756, 3.612]], "O": [[1.918, 9.398, 0.373], [5.911, 6.585, 5.863], [6.918, 6.741, 0.774], [9.743, 5.972, 1.544], [9.289, 2.164, 10.377], [5.833, 0.912, 6.346], [0.294, 7.035, 5.125], [3.783, 0.79, 10.35], [3.69, 9.025, 8.729], [10.225, 3.692, 6.96], [2.946, 7.092, 4.14], [3.213, 3.493, 0.173], [8.949, 8.574, 1.509], [0.98, 10.033, 8.78], [8.312, 3.363, 1.672], [2.161, 1.312, 1.848], [1.439, 7.483, 7.804], [10.022, 4.208, 4.119], [4.769, 9.325, 0.771], [4.884, 1.495, 1.785], [3.357, 5.202, 8.709], [10.407, 1.757, 1.943], [4.984, 6.983, 10.212], [3.945, 1.756, 4.291], [6.715, 1.495, 10.495], [1.18, 1.717, 9.978], [6.107, 0.173, 3.638], [8.135, 0.126, 1.764], [7.163, 5.234, 3.412], [0.889, 7.495, 2.431], [3.073, 10.151, 3.111], [1.992, 9.14, 5.596], [10.759, 7.745, 10.266], [4.837, 9.184, 5.533], [8.611, 0.438, 8.757], [7.379, 9.442, 10.428], [0.241, 9.999, 2.721], [1.509, 2.689, 4.687], [2.833, 0.434, 7.183], [0.024, 1.118, 7.347], [6.74, 5.341, 7.926], [3.916, 6.171, 1.788], [4.711, 2.428, 8.727], [2.168, 3.116, 7.545], [6.444, 8.005, 3.091], [9.142, 6.968, 3.92], [0.66, 4.928, 8.853], [8.623, 9.701, 4.358], [9.062, 1.744, 4.47], [1.977, 6.514, 10.703], [7.456, 3.806, 5.867], [8.842, 5.31, 9.549], [2.137, 5.208, 6.391], [8.607, 6.468, 6.717], [0.481, 0.393, 4.896], [6.925, 7.679, 8.553], [4.784, 3.874, 6.263], [6.237, 2.846, 3.747], [7.437, 8.53, 6.289], [9.918, 10.274, 10.892], [10.846, 3.878, 0.57], [5.602, 4.431, 10.661], [1.712, 4.986, 2.899], [4.013, 4.734, 4.006], [6.02, 10.208, 8.387], [9.945, 9.307, 6.963], [7.616, 2.851, 8.389]], "Si": [[5.314, 1.535, 3.396], [3.105, 5.773, 3.148], [8.407, 9.887, 0.662], [2.011, 4.705, 7.989], [9.652, 2.82, 1.0], [6.994, 6.949, 7.023], [7.936, 1.713, 9.531]], "Sn": [[2.089, 7.149, 6.015], [9.409, 8.064, 5.541], [6.542, 9.387, 4.522], [3.354, 10.704, 1.175], [8.198, 3.471, 3.681], [1.892, 8.276, 9.523], [9.569, 0.227, 3.182], [8.019, 6.87, 2.345], [0.846, 10.261, 6.752], [5.013, 2.457, 10.848], [2.788, 1.695, 8.773], [5.817, 4.87, 4.872], [2.156, 0.978, 3.785], [5.435, 8.954, 9.803], [10.584, 0.579, 9.364], [10.861, 5.897, 3.328], [8.641, 4.583, 7.542], [0.098, 8.756, 1.132], [10.687, 2.371, 5.618], [4.582, 10.362, 7.04], [5.993, 2.662, 7.15], [10.728, 5.712, 10.505], [6.821, 5.901, 9.892], [3.679, 5.431, 10.665]]}}, "structure_relaxed_by_dft": {"cubic_cell_side_angstrom": 10.87, "positions_angstrom": {"Mg": [[1.519, 2.742, 0.822], [5.22, 7.576, 1.567], [7.904, 9.541, 8.1], [3.032, 3.555, 5.453], [1.795, 8.726, 3.609]], "O": [[1.912, 9.375, 0.364], [5.89, 6.575, 5.845], [6.9, 6.741, 0.766], [9.716, 5.958, 1.535], [9.272, 2.16, 10.356], [5.811, 0.918, 6.322], [0.328, 7.062, 5.09], [3.783, 0.776, 10.316], [3.681, 8.996, 8.693], [10.22, 3.722, 6.918], [2.949, 7.069, 4.112], [3.202, 3.471, 0.148], [8.924, 8.554, 1.519], [0.974, 10.006, 8.755], [8.28, 3.352, 1.669], [2.151, 1.299, 1.843], [1.442, 7.436, 7.782], [10.004, 4.188, 4.095], [4.752, 9.297, 0.759], [4.873, 1.497, 1.789], [3.343, 5.198, 8.675], [10.384, 1.755, 1.959], [4.967, 6.958, 10.177], [3.927, 1.737, 4.296], [6.701, 1.482, 10.479], [1.181, 1.713, 9.97], [6.099, 0.163, 3.628], [8.114, 0.139, 1.771], [7.138, 5.226, 3.394], [0.901, 7.46, 2.405], [3.067, 10.109, 3.106], [2.017, 9.137, 5.593], [10.72, 7.726, 10.223], [4.812, 9.152, 5.526], [8.595, 0.434, 8.734], [7.356, 9.428, 10.407], [0.244, 9.96, 2.722], [1.498, 2.679, 4.668], [2.815, 0.448, 7.168], [0.017, 1.136, 7.331], [6.719, 5.33, 7.907], [3.909, 6.142, 1.767], [4.71, 2.432, 8.709], [2.162, 3.109, 7.513], [6.425, 7.988, 3.085], [9.116, 6.927, 3.924], [0.641, 4.906, 8.826], [8.607, 9.666, 4.349], [9.024, 1.737, 4.476], [1.958, 6.49, 10.677], [7.45, 3.804, 5.853], [8.817, 5.293, 9.537], [2.125, 5.198, 6.352], [8.596, 6.464, 6.719], [0.461, 0.384, 4.878], [6.902, 7.664, 8.541], [4.763, 3.871, 6.252], [6.217, 2.837, 3.759], [7.418, 8.512, 6.28], [9.898, 10.254, 0.003], [10.821, 3.871, 0.573], [5.598, 4.41, 10.639], [1.704, 4.954, 2.87], [4.005, 4.701, 3.978], [6.006, 10.201, 8.368], [9.928, 9.29, 6.945], [7.609, 2.849, 8.372]], "Si": [[5.301, 1.526, 3.401], [3.097, 5.744, 3.125], [8.383, 9.869, 0.67], [1.992, 4.7, 7.95], [9.628, 2.813, 1.006], [6.97, 6.936, 7.01], [7.918, 1.705, 9.512]], "Sn": [[2.124, 7.144, 5.995], [9.395, 8.041, 5.528], [6.523, 9.358, 4.525], [3.341, 10.669, 1.168], [8.172, 3.464, 3.676], [1.886, 8.254, 9.492], [9.548, 0.224, 3.187], [7.997, 6.854, 2.341], [0.846, 10.251, 6.734], [5.008, 2.442, 10.828], [2.784, 1.712, 8.761], [5.799, 4.858, 4.858], [2.144, 0.96, 3.776], [5.426, 8.926, 9.768], [10.562, 0.585, 9.344], [10.838, 5.876, 3.312], [8.63, 4.577, 7.534], [0.098, 8.729, 1.122], [10.654, 2.373, 5.601], [4.56, 10.344, 7.026], [5.982, 2.666, 7.132], [10.699, 5.698, 10.479], [6.803, 5.877, 9.875], [3.664, 5.413, 10.629]]}}, "run_times": ["melt and quench on the learned potential PET-MAD-S 1.6 (with VASP's single points, to correct its pressure), 6 runs (98 to 103 atoms): 1,680 to 4,875 s each on 16 vCPUs (AMD EPYC, Intel Xeon).", "r²SCAN+rVV10 relaxation in VASP, 6 runs (98 to 103 atoms): 300 to 751 s each on 16 vCPUs (AMD EPYC, Intel Xeon).", "r²SCAN response to a field in VASP, 4 runs (98 to 101 atoms): 1,295 to 2,296 s each on 16 vCPUs (AMD EPYC, Intel Xeon).", "r²SCAN+rVV10 force constants in VASP, 4 runs (98 to 101 atoms): 768 to 852 s each on 16 vCPUs (AMD EPYC).", "r²SCAN+rVV10 elastic constants in VASP, 6 runs (98 to 103 atoms): 852 to 1,783 s each on 16 vCPUs (AMD EPYC, Intel Xeon).", "HSE06 levels in VASP, 4 runs (98 to 101 atoms): 150 to 380 s each on 16 vCPUs (AMD EPYC, Intel Xeon).", "r²SCAN optical spectrum in VASP, 4 runs (98 to 101 atoms): 1,313 to 1,948 s each on 16 vCPUs (AMD EPYC, Intel Xeon).", "r²SCAN response to a field in VASP (again, by damped steps, as the Born charges had missed their sum rule) (101 atoms): 5,151 s on 16 vCPUs (AMD EPYC)."]}